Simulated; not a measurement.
{"formula": "Ba4Nb4O11", "space_group": "Cmmm", "property": "relaxed structure and formation energy", "method": {"name": "r²SCAN", "program": "dft", "known_error": "On oxides and halides in our tests, it missed measured formation enthalpies by 0.07 eV per atom and volumes by 1% on average. Its competing phases and elements may have used any of our builds. Put on one zero, their energies agreed within 0.13 meV per atom in nine of ten, but about one magnetic run in fifty ended in another state."}, "notes": ["A learned potential took the relaxation's first steps, and DFT finished it. No distortion of lower symmetry was looked for, except any that an order of spins or orbitals brings, so the crystal may be unstable against one.", "The hull is built from a list of measured and predicted phases of these elements, in the same method. Most of those were relaxed by a learned potential and then loosely by DFT, which in a few left the potential's cell as it was.", "In our tests the cohesive energies of 22 transition metals missed by 0.4 eV per atom on average, and a compound carries its elements' errors in proportion.", "The states at the Fermi level are averaged over about 0.1 eV.", "A label such as Nb1 counts that element's sites, in the structure's order.", "The formation energy is relative to bcc Ba, bcc Nb and O₂ molecules.", "Our list of phases has no other structure of this formula, so none was compared.", "Without a U, r²SCAN can turn an insulating oxide or halide with moments into a metal.", "r²SCAN can give a metal moments that are too large, or that the real one lacks, and can choose the wrong order."], "caution": "Some of these results are doubtful; see the notes after them.", "structure": {"cell": {"a": 8.184, "b": 8.239, "c": 8.186}, "sites": [["Ba", "8o", 0.2508, 0, 0.2497], ["Nb", "4i", 0, 0.2503, 0], ["Nb", "4j", 0, 0.2506, 0.5], ["O", "2a", 0, 0, 0], ["O", "2b", 0.5, 0, 0], ["O", "2c", 0.5, 0, 0.5], ["O", "4e", 0.25, 0.25, 0], ["O", "4f", 0.25, 0.25, 0.5], ["O", "8n", 0, 0.2467, 0.2512]], "relaxed_in": "r²SCAN", "before_relaxation": {"source": "a calculated one from the Open Quantum Materials Database", "space_group": "Cmmm", "cell": {"a": 8.235, "b": 8.258, "c": 8.235}, "sites": [["Ba", "8o", 0.2499, 0, 0.2496], ["Nb", "4i", 0, 0.2505, 0], ["Nb", "4j", 0, 0.2509, 0.5], ["O", "2a", 0, 0, 0], ["O", "2b", 0.5, 0, 0], ["O", "2c", 0.5, 0, 0.5], ["O", "4e", 0.25, 0.25, 0], ["O", "4f", 0.25, 0.25, 0.5], ["O", "8n", 0, 0.2461, 0.2514]]}}, "values": {"formation_energy_eV_per_atom": -2.926, "energy_above_hull_meV_per_atom": 93, "cohesive_energy_eV_per_atom": 6.35, "band_gap_eV": 0.0, "states_at_fermi_level_per_eV_per_atom": 0.28, "unenhanced_sommerfeld_coefficient_mJ_per_K2_per_mol_of_atoms": 0.66, "density_g_per_cm3": 6.6, "volume_Å3_per_atom": 14.53, "magnetic_order": "antiferromagnetic", "kind_of_order_is_decided_in_this_method": false, "net_moment_μB_per_formula_unit": 0.0, "dimensions_of_bonding": 3, "is_polar": false, "nearest_neighbours_Å": {"Nb–O": 2.04, "Ba–O": 2.89}, "neighbours": {"Ba": "11 O at 2.89 to 2.92 Å", "Nb1": "6 O (2 at 2.05 and 4 at 2.06 Å) [NbO₆ octahedron]", "Nb2": "5 O (2 at 2.04, 2 at 2.05 and 1 at 2.06 Å) [NbO₅ square pyramid]", "O1, O2, O3, O4, O5 and O6": "2 Nb at 2.04 to 2.06 Å (178 to 180° apart) and 4 Ba at 2.89 to 2.92 Å"}, "shortest_distances_of_other_pairs_Å": {"Ba–Nb": 3.55}, "lowest_mixture_of_other_formulas": [{"formula": "BaNbO3", "space_group": "Pm-3m", "share_of_atoms": 0.658, "formation_energy_eV_per_atom": -3.116, "structure_is_from": "the Materials Project"}, {"formula": "Ba3Nb2O7", "space_group": "I4/mmm", "share_of_atoms": 0.316, "formation_energy_eV_per_atom": -3.067, "structure_is_from": "OQMD"}, {"formula": "Nb", "share_of_atoms": 0.026}], "energy_above_that_mixture_meV_per_atom": 93}, "notes_on_the_results": {"notes": ["Through its 11 O, Ba shares faces with 6 Ba and 6 Nb, edges with 2 Nb, and corners with 11 Ba. Through its 6 O, Nb1 shares faces with 8 Ba, and corners with 6 Nb (Nb–O–Nb 178 to 180°). Through its 5 O, Nb2 shares faces with 4 Ba, edges with 4 Ba, and corners with 5 Nb (Nb–O–Nb 178 to 180°).", "The magnetic order is undecided, since the lowest states are too close to rank with confidence.", "Its electrons could fill whole bands, but these overlap the next by at least 0.71 eV."]}, "run_times": {"relaxation_and_ground_state": ["The learned potential PET-MAD, first guess at the structure, which DFT may not use (19 atoms): 10 s on 4 vCPUs (AMD EPYC).", "r²SCAN single point, 7 runs (19 atoms): from 13 s (72 k-points, light settings) to 39 s (72 k-points, spin-polarised, light settings) on 4 vCPUs (AMD EPYC), summing to 3.0 min.", "r²SCAN single point, 8 runs (spin-polarised): from 12 s (38 atoms, 36 k-points, light settings) to 67 s (38 atoms, 200 k-points) on 16 vCPUs (AMD EPYC), summing to 3.4 min.", "r²SCAN relaxation, 4 runs (spin-polarised): from 31 s (19 atoms, 150 k-points, 6 steps) to 83 s (38 atoms, 200 k-points, 4 steps) on 16 vCPUs (AMD EPYC), summing to 3.6 min.", "r²SCAN single point with band energies, 3 runs (38 atoms, 200 k-points, spin-polarised): from 89 s (bands at 50 k-points) to 2.1 min (bands at 96 k-points) on 16 vCPUs (AMD EPYC), summing to 5.2 min.", "Together these used 3.5 vCPU-hours."]}}